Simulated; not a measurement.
{"material": "amorphous Al₆₈Mg₃₂ oxynitride with 17% N", "family": "amorphous high-κ oxides", "design": {"base": "Al", "second": "Mg", "second_percent": 32, "third": null, "third_percent": 0, "fourth": null, "fourth_percent": 0, "nitrogen": 17}, "nominal_atomic_percent": {"Al": 30.42, "Mg": 14.32, "N": 9.39, "O": 45.86}, "method": "One cell of this glass, which learned potentials quenched from the melt and DFT then relaxed. One cell's values scatter about the glass's. Springs kept the hot anions from pairing. So fast a quench leaves more disorder than a real glass has, and the composition may really crystallise or unmix. VASP then calculated the cells in r²SCAN+rVV10 at one k-point, without spin. A cell counts as relaxed if no force is over 0.15 eV/Å. A learned potential proposes how the ions follow a strain or a field, and directions in which it slides are pinned. That can leave one cell's modulus a fifth too high. The moduli are Voigt's averages, an upper bound. Neighbours are counted within 1.32 times the cation's usual distance to its three nearest anions, and their means are over the cations. The mean bond length averages each kind of bond's median. The formation energy is from the elements' crystals and molecules, whose runs had their own cutoff and k-meshes, with no correction. The electrons' responses are plain r²SCAN's. The spectrum is of independent electrons on a finer mesh, with the empty bands raised by HSE06's shift. Tauc's line is fitted where α is 30,000 to 200,000 per cm, and no gap is given where it ends well below the cells' lowest transitions. The index is at 633 nm, from ε∞ in a finite field, with that spectrum's dispersion.", "check_against_measurements": {"summary": "Against measurements on dense films and bulk glasses of oxides and oxynitrides, this method's mean error, and its root-mean-square error in a change, were: density 1% low and 5% (45 cases); Young's modulus 18% low and 21% (29 cases); index 1% high and 3% (34 cases); dielectric constant κ 3% low and 37% (76 cases); Tauc gap 13% low and 23% (31 cases, and 1 with no value). Over amorphous materials of all sorts, they were 1% high and 2% for 50 bond lengths, and 1% high and 13% for 53 coordination numbers. No formation energy or thermal conductivity was compared.", "properties": {"density": {"bar": "met", "least_change_taken_as_resolved": "12%"}, "Young's modulus": {"bar": "missed, with an error in a change of 21% (23% among films), against a bar of 11% and 64% for predicting no change", "least_change_taken_as_resolved": "26%"}, "refractive index": {"bar": "missed, with an error in a change of 4.1% among films, against a bar of 3.5% and 19% for predicting no change", "least_change_taken_as_resolved": "7%"}, "dielectric constant κ": {"bar": "missed, with an error in a change of 37% (45% among films), against a bar of 15% and 90% for predicting no change", "least_change_taken_as_resolved": "57%"}, "Tauc gap": {"bar": "missed, with an error in a change of 23%, against a bar of 9% and 39% for predicting no change", "least_change_taken_as_resolved": "26%"}, "mean bond length": {"bar": "missed, with an error in a change of 2.7% among films, against a bar of 2% and 22% for predicting no change", "least_change_taken_as_resolved": "4%"}, "mean coordination number": {"bar": "missed, with an error in a change of 13% (15% among films), against a bar of 10% and 69% for predicting no change", "least_change_taken_as_resolved": "17%"}}}, "atoms_in_the_cell": {"Al": 29, "Mg": 14, "N": 9, "O": 44}, "density_g_per_cm3": 2.976, "youngs_modulus_gpa": 159.863, "mean_coordination": 4.395, "mean_bond_length_angstrom": 1.896, "formation_energy_ev_per_atom": -2.797, "static_dielectric_constant": 8.746, "refractive_index": 1.734, "tauc_gap_ev": 4.5, "bulk_modulus_gpa": 119.773, "shear_modulus_gpa": 62.566, "electronic_dielectric_constant": 2.945, "hse06_gap_between_levels_at_gamma_ev": 4.332, "failures": [], "structure_from_the_learned_potential": {"cubic_cell_side_angstrom": 10.296, "positions_angstrom": {"Al": [[7.094, 1.174, 1.773], [3.235, 7.354, 3.487], [2.005, 7.658, 7.893], [3.531, 3.911, 0.232], [7.651, 8.498, 2.407], [6.905, 4.177, 3.069], [0.665, 5.802, 4.328], [9.814, 7.966, 9.58], [9.312, 2.804, 1.577], [7.734, 5.881, 8.138], [5.511, 1.37, 6.853], [10.039, 10.2, 1.7], [2.526, 6.751, 0.434], [8.526, 0.944, 6.497], [5.443, 6.385, 1.602], [4.642, 2.22, 2.687], [5.188, 7.405, 7.165], [6.961, 8.141, 9.931], [9.572, 8.53, 4.612], [0.66, 4.584, 10.058], [1.732, 2.343, 2.059], [4.118, 9.285, 8.788], [5.249, 4.274, 7.815], [5.012, 1.274, 10.012], [0.404, 7.444, 1.837], [4.087, 9.326, 5.498], [2.992, 1.949, 5.153], [0.329, 4.886, 7.104], [8.295, 0.663, 9.522]], "Mg": [[0.334, 2.057, 9.278], [6.461, 6.702, 4.716], [1.999, 9.976, 0.034], [7.76, 3.875, 5.977], [2.635, 2.523, 8.071], [6.996, 3.623, 0.203], [0.18, 2.579, 4.769], [2.942, 5.151, 6.133], [0.718, 10.212, 7.179], [1.797, 10.16, 3.643], [3.664, 4.703, 3.131], [4.635, 9.434, 2.055], [7.354, 8.819, 6.147], [8.789, 5.777, 1.168]], "N": [[2.975, 2.459, 3.379], [6.807, 1.412, 10.196], [3.883, 5.562, 0.934], [6.16, 8.111, 1.33], [7.659, 2.816, 2.187], [0.686, 6.406, 0.02], [3.444, 8.59, 7.115], [3.455, 9.093, 3.825], [1.795, 3.338, 0.524]], "O": [[7.83, 8.192, 4.171], [4.341, 0.833, 5.617], [8.305, 9.225, 9.515], [2.845, 8.039, 9.524], [8.905, 7.61, 1.637], [2.233, 7.544, 2.008], [9.256, 1.154, 8.106], [1.451, 1.015, 5.361], [4.861, 6.524, 3.316], [6.851, 5.274, 1.588], [4.543, 2.575, 0.9], [4.651, 5.716, 6.949], [4.623, 0.831, 8.313], [2.522, 5.898, 4.286], [8.768, 2.313, 5.537], [0.144, 7.196, 5.197], [0.166, 2.6, 2.838], [8.896, 4.951, 7.278], [9.28, 9.714, 5.922], [7.033, 6.977, 6.952], [0.813, 3.756, 8.399], [1.491, 0.587, 1.777], [0.357, 8.975, 0.553], [8.242, 6.823, 9.535], [8.242, 10.168, 2.148], [5.524, 8.288, 5.612], [0.153, 9.134, 3.19], [6.054, 3.045, 6.821], [9.557, 1.298, 0.491], [9.289, 4.043, 0.298], [0.595, 4.395, 5.414], [5.607, 8.251, 8.758], [5.278, 3.674, 3.389], [5.586, 0.753, 2.581], [0.083, 5.852, 2.699], [0.456, 8.47, 8.131], [4.035, 3.598, 8.876], [4.04, 10.116, 0.194], [3.095, 3.215, 6.322], [6.568, 4.776, 8.882], [7.404, 5.037, 4.477], [6.911, 0.34, 6.723], [1.731, 0.849, 8.678], [1.68, 6.03, 7.342]]}}, "structure_relaxed_by_dft": {"cubic_cell_side_angstrom": 10.29, "positions_angstrom": {"Al": [[7.087, 1.167, 1.772], [3.233, 7.354, 3.485], [2.004, 7.655, 7.883], [3.529, 3.907, 0.227], [7.645, 8.486, 2.405], [6.903, 4.178, 3.067], [0.663, 5.798, 4.33], [9.809, 7.955, 9.577], [9.302, 2.8, 1.576], [7.731, 5.875, 8.136], [5.511, 1.373, 6.85], [10.029, 10.189, 1.695], [2.521, 6.749, 0.427], [8.522, 0.939, 6.489], [5.44, 6.385, 1.598], [4.639, 2.223, 2.689], [5.181, 7.409, 7.16], [6.958, 8.143, 9.917], [9.565, 8.514, 4.616], [0.654, 4.579, 10.047], [1.732, 2.342, 2.055], [4.103, 9.288, 8.774], [5.245, 4.273, 7.812], [5.008, 1.277, 10.006], [0.403, 7.453, 1.839], [4.086, 9.327, 5.492], [2.995, 1.948, 5.15], [0.333, 4.88, 7.099], [8.29, 0.667, 9.508]], "Mg": [[0.342, 2.047, 9.278], [6.451, 6.693, 4.721], [2.004, 9.959, 0.046], [7.766, 3.871, 5.973], [2.635, 2.511, 8.062], [6.996, 3.626, 0.21], [0.185, 2.573, 4.762], [2.942, 5.147, 6.128], [0.708, 10.205, 7.187], [1.786, 10.15, 3.644], [3.656, 4.704, 3.13], [4.626, 9.428, 2.054], [7.349, 8.811, 6.148], [8.787, 5.774, 1.168]], "N": [[2.97, 2.459, 3.379], [6.803, 1.413, 10.19], [3.884, 5.565, 0.915], [6.156, 8.106, 1.328], [7.649, 2.812, 2.188], [0.682, 6.402, 0.016], [3.438, 8.588, 7.105], [3.451, 9.093, 3.823], [1.792, 3.34, 0.521]], "O": [[7.831, 8.172, 4.167], [4.345, 0.838, 5.615], [8.308, 9.223, 9.512], [2.834, 8.047, 9.519], [8.897, 7.608, 1.618], [2.234, 7.537, 2.001], [9.264, 1.148, 8.094], [1.448, 1.012, 5.359], [4.853, 6.516, 3.309], [6.849, 5.275, 1.59], [4.533, 2.574, 0.904], [4.647, 5.714, 6.947], [4.621, 0.834, 8.307], [2.517, 5.898, 4.284], [8.767, 2.31, 5.531], [0.156, 7.19, 5.212], [0.167, 2.607, 2.834], [8.896, 4.946, 7.278], [9.276, 9.708, 5.914], [7.024, 6.961, 6.945], [0.811, 3.743, 8.391], [1.481, 0.586, 1.784], [0.358, 8.968, 0.552], [8.238, 6.82, 9.525], [8.238, 10.158, 2.149], [5.524, 8.29, 5.608], [0.15, 9.109, 3.185], [6.054, 3.048, 6.816], [9.549, 1.299, 0.49], [9.28, 4.042, 0.298], [0.593, 4.39, 5.409], [5.601, 8.257, 8.748], [5.274, 3.682, 3.381], [5.576, 0.754, 2.577], [0.08, 5.861, 2.703], [0.452, 8.462, 8.124], [4.034, 3.586, 8.869], [4.036, 10.114, 0.196], [3.088, 3.216, 6.319], [6.566, 4.769, 8.881], [7.403, 5.033, 4.479], [6.91, 0.34, 6.73], [1.736, 0.838, 8.679], [1.686, 6.019, 7.346]]}}, "run_times": ["melt and quench on the learned potential PET-MAD-S 1.6 (with VASP's single points, to correct its pressure), 6 runs (96 to 101 atoms): 5,294 to 5,699 s each on 4 vCPUs (AMD EPYC).", "r²SCAN+rVV10 relaxation in VASP, 6 runs (96 to 101 atoms): 172 to 317 s each on 16 vCPUs (AMD EPYC, Intel Xeon).", "r²SCAN response to a field in VASP, 4 runs (96 to 101 atoms): 393 to 835 s each on 16 vCPUs (AMD EPYC, Intel Xeon).", "r²SCAN+rVV10 force constants in VASP, 4 runs (96 to 101 atoms): 337 to 1,218 s each on 16 vCPUs (AMD EPYC, Intel Xeon).", "r²SCAN+rVV10 elastic constants in VASP, 6 runs (96 to 101 atoms): 493 to 762 s each on 16 vCPUs (AMD EPYC, Intel Xeon).", "HSE06 levels in VASP, 4 runs (96 to 101 atoms): 76 to 155 s each on 16 vCPUs (AMD EPYC, Intel Xeon).", "r²SCAN optical spectrum in VASP, 4 runs (96 to 101 atoms): 322 to 430 s each on 16 vCPUs (AMD EPYC)."]}